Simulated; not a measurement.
{"formula": "Sr3Rh4Sb4", "space_group": "I-43m", "property": "plasma frequency and Fermi velocity", "method": {"name": "r²SCAN", "program": "The DFT code and BoltzTraP2 26.3.1", "known_error": "In our tests on 28 metals, its plasma frequencies missed the measured ones by 13% in the median and were mostly too high, most of all in the magnets Fe and FeSn, at 1.7 and 2.6 times the measured."}, "notes": ["BoltzTraP2 interpolated the bands from 47 irreducible k-points. The sums over the Fermi surface are at 300 K, without spin–orbit coupling. The plasma frequency is Drude's, unscreened. All electrons are taken to have one mean free path λ, which isn't calculated. Correlations that make electrons heavier are left out.", "These are the figures of the magnetic order that is given, and can change much with that order.", "The remaining notes are on the crystal's structure and ground state.", "The magnetic orders were compared without spin–orbit coupling, which is strong on Rh, and can change which is lowest."], "caution": "The crystal's structure or ground state is in some doubt; see the notes after the results.", "values": {"plasma_frequency_eV": 2.0, "rms_fermi_velocity_1e5_m_per_s": 3.04, "resistivity_times_mean_free_path_1e-16_ohm_m2": 41.0, "spin_polarisation_of_current_percent": 95}, "structure": {"cell": {"a": 8.12}, "sites": [["Sr", "6b", 0, 0.5, 0.5], ["Rh", "8c", 0.133, 0.133, 0.133], ["Sb", "8c", 0.3138, 0.3138, 0.3138]], "relaxed_in": "r²SCAN", "starting_structure": "a calculated one from the Alexandria database"}, "ground_state": {"method": "r²SCAN", "program": "dft", "energy_above_hull_meV_per_atom": 45, "magnetic_order": "ferromagnetic", "kind_of_order_is_decided_in_this_method": false}, "notes_on_the_results": {"notes": ["The mean plasma frequency is 1.97 eV for the majority spin and 0.32 eV for the minority spin, which add in squares. In these sums the two spins have 0.31 and 0.10 states per eV and atom, with root-mean-square velocities of 3.43 and 1.01 × 10⁵ m/s. With one relaxation time, the current's spin polarisation is 95%, in favour of the majority spin.", "The remaining notes are on the crystal's structure and ground state.", "Another structure of this formula, one from Alexandria in space group Immm, lies 19 meV per atom below the crystal.", "The magnetic order is undecided, since the lowest states are too close to rank with confidence. DFT often gives a metal weak moments that the real one lacks, so this one's may not be real."]}, "run_times": {"this_property": ["r²SCAN single point with band energies, 3 runs (11 atoms, 7×7×7 k-mesh, spin-polarised): from 14 s (bands at 20 k-points) to 2.4 min (bands at 320 k-points) on 16 vCPUs (Intel Xeon), summing to 2.9 min.", "BoltzTraP2, band interpolation and Boltzmann transport, 2 runs (11 atoms): 4 s (11 bands, 47 irreducible k-points) and 5 s (10 bands, 20 irreducible k-points) on 4 vCPUs (AMD EPYC).", "Together these used 48 vCPU-minutes."]}}